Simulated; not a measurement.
{"formula": "Cs(NH3)2NH2", "space_group": "C222_1", "property": "electric field gradients and quadrupole couplings", "method": {"name": "r²SCAN+rVV10", "program": "dft", "known_error": "In our tests on 74 crystals, 83 quadrupole couplings of various elements lay typically 10% from the measured ones, and within 25% four times in five, though small ones can be far off."}, "notes": ["The gradients are for atoms at rest. Vzz is the tensor's principal value of largest size. A coupling is the size of eQVzz/h, for the isotope's tabulated quadrupole moment Q (Stone, IAEA, INDC(NDS)-0833, 2021). A site's number counts its element's sites in the structure's order.", "Our tests had no ²H, and no ¹⁴N in a molecule. Where water or a CH₃, NH₃ or NH₄ group turns, a measured coupling is an average, and can be far smaller.", "The remaining notes are on the crystal's structure and ground state.", "The gap in r²SCAN+rVV10 is typically 20 to 30% too narrow, by our tests."], "caution": "Some of these results are doubtful; see the notes after them.", "structure": {"cell": {"a": 7.051, "b": 10.128, "c": 7.305}, "sites": [["Cs", "4b", 0, 0.0419, 0.25], ["N", "4a", 0.6582, 0, 0], ["N", "8c", 0.2476, 0.3038, 0.4295], ["H", "8c", 0.0664, 0.4961, 0.8913], ["H", "8c", 0.1184, 0.3272, 0.4837], ["H", "8c", 0.2287, 0.3103, 0.2915], ["H", "8c", 0.2234, 0.294, 0.9598]], "relaxed_in": "r²SCAN+rVV10", "starting_structure": "a guess, made by putting other elements into another crystal's structure, and relaxing or resizing it with learned potentials"}, "values": {"sites": {"Cs": {"Vzz_1e21_V_per_m2": -8.22, "asymmetry": 0.21, "isotope": "133Cs", "quadrupole_coupling_size_MHz": 0.682, "highest_NQR_line_MHz": 0.145}, "N1": {"Vzz_1e21_V_per_m2": -6.57, "asymmetry": 0.95, "Vzz_axis": "along b", "isotope": "14N", "quadrupole_coupling_size_MHz": 3.25, "highest_NQR_line_MHz": 3.21}, "N2": {"Vzz_1e21_V_per_m2": -7.63, "asymmetry": 0.2, "Vzz_axis": "at 69° to the line to its nearest atom, an H", "isotope": "14N", "quadrupole_coupling_size_MHz": 3.77, "highest_NQR_line_MHz": 3.02}, "H1": {"Vzz_1e21_V_per_m2": 3.78, "asymmetry": 0.12, "isotope": "2H", "quadrupole_coupling_size_MHz": 0.262, "highest_NQR_line_MHz": 0.204}, "H2": {"Vzz_1e21_V_per_m2": 3.52, "asymmetry": 0.12, "isotope": "2H", "quadrupole_coupling_size_MHz": 0.243, "highest_NQR_line_MHz": 0.189}, "H3": {"Vzz_1e21_V_per_m2": 3.63, "asymmetry": 0.09, "isotope": "2H", "quadrupole_coupling_size_MHz": 0.251, "highest_NQR_line_MHz": 0.194}, "H4": {"Vzz_1e21_V_per_m2": 2.78, "asymmetry": 0.13, "isotope": "2H", "quadrupole_coupling_size_MHz": 0.192, "highest_NQR_line_MHz": 0.151}}}, "ground_state": {"method": "r²SCAN+rVV10", "program": "dft", "energy_above_hull_meV_per_atom": 16, "magnetic_order": "none"}, "notes_on_the_results": {"notes": ["By Löwdin's projections, N1's p orbital along the axis of Vzz holds 1.73 electrons, and the two across it 1.34 each on average; N2's p orbital along the axis of Vzz holds 1.72 electrons, and the two across it 1.31 each on average. These counts move charge from anions to cations, so they compare only between sites with like neighbours, and to about 0.03 electron. In our tests such counts followed large changes of a gradient, but not always those of about 10%.", "Where the asymmetry is near 1, Vzz's sign and axis say little."]}, "run_times": {"this_property": ["r²SCAN+rVV10 single point with electric field gradients (24 atoms, 144 k-points): 10 s on 16 vCPUs (Intel Xeon).", "r²SCAN+rVV10 single point (24 atoms, 144 k-points): 9 s on 16 vCPUs (Intel Xeon).", "Together these used 5.1 vCPU-minutes."]}}